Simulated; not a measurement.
{"formula": "BaCu4Al2", "space_group": "I4/mcm", "property": "Bader charges", "method": {"name": "r²SCAN, with Bader's analysis of the density", "program": "our DFT code", "known_error": "In our tests on over 100 crystals, our DFT code's and VASP's mean charges of an element differed by 0.01 e in the median, and by about 0.3 e at most, in perchlorates, where our DFT code's match a calculation with all the electrons."}, "notes": ["A Bader charge is not an oxidation state: in a salt it's usually smaller, and in an alloy it also counts how the atoms share the space.", "Our own script averages the atoms' charges, and gives any maximum of the density on a bond between two like atoms of a non-metal or metalloid to those atoms.", "Electrons between the atoms, as in an electride, count as an atom's unless the density has a maximum there."], "values": {"mean_charges_e": {"Ba": 1.14, "Cu": -0.8, "Al": 1.02}, "mean_basin_volumes_Å3": {"Ba": 24.6, "Cu": 17.6, "Al": 12.7}}, "structure": {"cell": {"a": 8.009, "c": 7.511}, "sites": [["Ba", "4a", 0, 0, 0.25], ["Cu", "16l", 0.1386, 0.6386, 0.1616], ["Al", "8h", 0.349, 0.849, 0]], "relaxed_in": "r²SCAN", "starting_structure": "a calculated one from the Alexandria database"}, "ground_state": {"method": "r²SCAN", "program": "our DFT code", "energy_above_hull_meV_per_atom": 64, "magnetic_order": "none"}, "run_times": {"this_property": ["Our DFT code, r²SCAN single point with Bader charges (14 atoms, 360 k-points): 52 s on 4 vCPUs (Intel Xeon)."]}}